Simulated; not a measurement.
{"formula": "Rh2CuSn", "space_group": "Fm-3m", "property": "relaxed structure and ground state", "method": {"name": "revPBE", "program": "dft", "in_general": "The crystal is relaxed with density functional theory in a plane-wave PAW code, using revPBE, a GGA functional, with spin. DFT starts from a learned potential's guess (PET-MAD or PET-OMat) where that lies near the starting structure, and from the starting structure too where the guess goes far. A few collinear magnetic orders are tried wherever a moment survives, and the relaxation keeps the starting symmetry unless such an order lowers it. All this is at 0 K, for perfectly ordered crystals, without zero-point energy, spin–orbit coupling, a Hubbard U or long-range dispersion forces."}, "values": {"volume_Å3_per_atom": 15.25, "density_g_per_cm3": 10.56, "formation_energy_eV_per_atom": -0.323, "band_gap_eV": 0.0, "magnetic_order": "none"}, "structure": {"cell": {"a": 6.249}, "sites": [["Rh", "8c", 0.25, 0.25, 0.25], ["Cu", "4a", 0, 0, 0], ["Sn", "4b", 0.5, 0.5, 0.5]], "relaxed_in": "revPBE", "starting_structure": "a measured one from the Crystallography Open Database", "before_relaxation": {"space_group": "Fm-3m", "cell": {"a": 6.146}, "sites": [["Rh", "8c", 0.25, 0.25, 0.25], ["Cu", "4a", 0, 0, 0], ["Sn", "4b", 0.5, 0.5, 0.5]]}}, "measured": ["Measured at an unlisted temperature: a = 6.146 Å (Suits, Solid State Communications 18, 423, 1976; COD 1525353). The relaxed volume is 5.1% larger."], "notes_on_the_results": {"notes": ["Relaxed Rh₂CuSn: space group Fm-3m, 4 atoms in the primitive cell, 15.25 Å³ per atom, 10.56 g/cm³", "Neighbours: Rh has 4 Cu at 2.71 Å, 4 Sn at 2.71 Å and 6 Rh at 3.12 Å. Cu has 8 Rh at 2.71 Å and 6 Sn at 3.12 Å. Sn has 8 Rh at 2.71 Å and 6 Cu at 3.12 Å.", "Formation energy: −0.323 eV per atom, from fcc Rh (space group Fm-3m), fcc Cu (space group Fm-3m) and grey Sn (space group Fd-3m).", "Magnetism: no moments. No lower state came from starting with parallel spins.", "Band gap (revPBE): none, so it is a metal. The density of states at the Fermi level, averaged over about 0.1 eV, is 0.43 per eV per atom."]}, "run_times": {"this_calculation": ["revPBE single point, 4 runs (4 atoms): from 4 s (6×6×6 k-mesh, spin-polarised) to 5 s (8×8×8 k-mesh, spin-polarised, light settings) on 4 vCPUs (Intel Xeon), summing to 17 s.", "revPBE relaxation, 2 runs (4 atoms): 5 s (9×9×9 k-mesh, 5 steps) and 11 s (15×15×15 k-mesh, 4 steps) on 4 vCPUs (Intel Xeon).", "revPBE single point with band energies (4 atoms, 9×9×9 k-mesh, bands at 132 k-points): 5 s on 4 vCPUs (Intel Xeon).", "Together these used 2.5 vCPU-minutes."]}}